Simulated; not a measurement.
{"formula": "AgBi(CO3)2", "space_group": "C2/c", "property": "band gap", "method": {"name": "HSE06, without phonons or spin–orbit coupling, but for the values that name the coupling", "program": "dft", "known_error": "In our tests on 56 compounds of Tl, Pb or Bi, HSE06 without spin–orbit coupling missed the measured gap by 0.5 eV on average, and was usually too wide."}, "notes": ["HSE06's band edges were sought on its k-mesh, at points where the ground state's bands lie at or near their edges, and where its own levels pointed to a narrower gap. So a place that symmetry doesn't fix is usually taken from those bands, and is only rough.", "The change that spin–orbit coupling makes to the gap is from HSE06 made self-consistent with it.", "In our tests on 16 gaps under 4 eV, HSE06 with the coupling was 0.2 eV narrower than measured on average, and it can be 1 eV narrower in an ionic crystal.", "Coordinates of k are in the reciprocal axes of the conventional cell."], "structure": {"cell": {"a": 10.017, "b": 8.238, "c": 7.559, "beta": 122.5}, "sites": [["Ag", "4e", 0, 0.0605, 0.25], ["Bi", "4e", 0, 0.5843, 0.25], ["C", "8f", 0.2393, 0.3708, 0.289], ["O", "8f", 0.0929, 0.3746, 0.1272], ["O", "8f", 0.1514, 0.1951, 0.7188], ["O", "8f", 0.239, 0.0546, 0.5467]], "relaxed_in": "r²SCAN", "starting_structure": "a calculated one from the Alexandria database"}, "values": {"band_gap_eV": 4.47, "gap_type": "indirect", "valence_top_at": "near k = (0.39, 0, −0.58)", "conduction_bottom_at": "near k = (0.56, 0, −0.07)", "least_direct_gap_eV": 4.65, "least_direct_gap_at": "near k = (0.58, 0, −0.11)", "band_gap_with_spin_orbit_eV": 3.8, "least_direct_gap_with_spin_orbit_eV": 3.96}, "ground_state": {"method": "r²SCAN", "program": "dft", "energy_above_hull_meV_per_atom": 34, "band_gap_eV": 3.32, "band_gap_with_spin_orbit_eV": 2.73, "magnetic_order": "none"}, "run_times": {"this_property": ["HSE06 single point with band energies, 2 runs (20 atoms): 20 s (18 k-points, bands at 5 k-points) and 28 s (3×3×3 k-mesh, bands at 8 k-points) on 16 vCPUs (AMD EPYC).", "HSE06+SOC single point with band energies (20 atoms, 18 k-points, bands at 5 k-points): 2.9 min on 16 vCPUs (AMD EPYC).", "Together these used 59 vCPU-minutes."]}}